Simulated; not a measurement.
{"formula": "Sr2Ni5Ga4", "space_group": "Fmmm", "property": "plasma frequency and Fermi velocity", "method": {"name": "r²SCAN", "program": "The DFT code and BoltzTraP2 26.3.1", "known_error": "In our tests on 28 metals, its plasma frequencies missed the measured ones by 13% in the median and were mostly too high, most of all in the magnets Fe and FeSn, at 1.7 and 2.6 times the measured."}, "notes": ["BoltzTraP2 interpolated the bands from 1337 irreducible k-points. The sums over the Fermi surface are at 300 K, without spin–orbit coupling. The plasma frequency is Drude's, unscreened. All electrons are taken to have one mean free path λ, which isn't calculated. Correlations that make electrons heavier are left out."], "values": {"plasma_frequency_eV": 3.05, "rms_fermi_velocity_1e5_m_per_s": 3.31, "resistivity_times_mean_free_path_1e-16_ohm_m2": 19.6, "lowest_plasma_frequency_eV": 2.11, "highest_plasma_frequency_eV": 4.07, "resistivity_times_mean_free_path_along_best_axis_1e-16_ohm_m2": 11.9, "resistivity_times_mean_free_path_along_worst_axis_1e-16_ohm_m2": 33.9}, "structure": {"cell": {"a": 5.415, "b": 9.654, "c": 14.352}, "sites": [["Sr", "8i", 0, 0, 0.3642], ["Ni", "4a", 0, 0, 0], ["Ni", "8e", 0.25, 0.25, 0], ["Ni", "8f", 0.25, 0.25, 0.25], ["Ga", "16m", 0, 0.1653, 0.1267]], "relaxed_in": "r²SCAN", "starting_structure": "a calculated one from the Alexandria database"}, "ground_state": {"method": "r²SCAN", "program": "dft", "energy_above_hull_meV_per_atom": 31, "magnetic_order": "none"}, "notes_on_the_results": {"notes": ["The plasma frequency is 4.07 eV along c, 2.62 along a and 2.11 along b, with a root mean square of 3.05. On their own k-mesh, these sums have 0.55 states per eV and atom at the Fermi level.", "The resistivity times λ is 11.9 × 10⁻¹⁶ Ω m² along c, 25.0 along a and 33.9 along b, with a harmonic mean of 19.6."]}, "run_times": {"this_property": ["r²SCAN single point with band energies, 8 runs (11 atoms, 240 k-points): from 18 s (bands at 195 k-points) to 31 s (bands at 320 k-points) on 16 vCPUs, summing to 3.1 min.", "BoltzTraP2, band interpolation and Boltzmann transport, 4 runs (11 atoms, 8 bands): from 5 s (90 irreducible k-points) to 21 s (1,337 irreducible k-points) on 4 vCPUs (AMD EPYC), summing to 40 s.", "Together these used 53 vCPU-minutes."]}}